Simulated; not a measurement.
{"formula": "La3AsS6", "space_group": "Cmc2_1", "property": "piezoelectric response", "method": {"name": "r²SCAN+rVV10, from the Berry phases and stresses of strained cells, the Born charges and the vibrations at Γ, at 0 K, with the response to a field in r²SCAN", "program": "dft", "known_error": "In our tests of r²SCAN on three crystals like wurtzite, d₃₃ was 2 to 20% from the measured one, and a soft crystal's coefficients, or those whose electrons' and atoms' parts largely cancel, can be much further off."}, "notes": ["The coefficients are the independent ones of one domain, in Voigt's notation, with x along a and y in the plane of a and b. e is for a held strain, and d for a free crystal. Both change sign in the inverted crystal.", "The remaining notes are on the crystal's structure and ground state.", "The gap in r²SCAN+rVV10 is typically 20 to 30% too narrow, by our tests."], "values": {"largest_longitudinal_e_C_per_m2": 0.69, "largest_longitudinal_d_pC_per_N": 12.0, "largest_shear_d_pC_per_N": 11.8, "size_of_hydrostatic_d_pC_per_N": 7.0, "largest_longitudinal_g_mV_m_per_N": 95.8, "largest_thickness_coupling_k2_percent": 5.6, "largest_shear_thickness_coupling_k2_percent": 2.7, "largest_clamped_film_e31f_C_per_m2": 0.29, "largest_harvesting_figure_GPa": 0.68, "e_C_per_m2": {"e15": -0.04, "e24": 0.0, "e31": 0.05, "e32": -0.02, "e33": 0.69}, "d_pC_per_N": {"d15": -3.7, "d24": 0.1, "d31": -1.7, "d32": -3.3, "d33": 12.0}, "elastic_constants_GPa": {"C11": 93.5, "C12": 36.3, "C13": 27.4, "C22": 85.4, "C23": 27.2, "C33": 68.7, "C44": 15.5, "C55": 10.9, "C66": 21.7}}, "structure": {"cell": {"a": 11.015, "b": 13.647, "c": 7.196}, "sites": [["La", "4a", 0, 0.103, 0], ["La", "8b", 0.1879, 0.3976, 0.0655], ["As", "4a", 0, 0.3217, 0.6349], ["S", "4a", 0, 0.2792, 0.2089], ["S", "4a", 0, 0.4722, 0.7977], ["S", "8b", 0.1586, 0.2445, 0.7728], ["S", "8b", 0.1621, 0.0202, 0.2825]], "relaxed_in": "r²SCAN+rVV10", "starting_structure": "a calculated one from the Alexandria database"}, "ground_state": {"method": "r²SCAN+rVV10", "program": "dft", "energy_above_hull_meV_per_atom": 69, "magnetic_order": "none"}, "notes_on_the_results": {"notes": ["The longitudinal e is largest in size along c, at +0.69 C/m². Of that, +0.31 comes from the electrons with the atoms held, and +0.38 from the atoms' shifts.", "A plate's most nearly longitudinal thickness vibration has a coupling k² of up to 5.6%, with the plate's normal along c. Along it, the static permittivity with the cell held is 13.3, and the stiffness against stretching is 69 GPa. A shear thickness vibration's k² is up to 2.7%, with the normal along (x, y, z) = (0.00, 0.63, 0.78). Its motion is along (x, y, z) = (0.00, 0.76, −0.65), with an e of 0.28 C/m² in size and a stiffness at zero field of 24.4 GPa. The static permittivity along that normal is 13.2.", "In a film that its substrate holds in the plane, the transverse coefficient e₃₁,f, which is the charge on its faces for a stretch in the plane, is up to 0.29 C/m² in size, with the film's normal along c. With that normal, e₃₁,f is −0.29 C/m² for a stretch along (x, y, z) = (0.00, 1.00, 0.00), against −0.23 for one across that. Of the −0.29, −0.37 comes from the electrons with the atoms held, and +0.08 from the atoms' shifts, to which the vibration at 224 cm⁻¹ (88% S and 11% La, by kinetic energy) gives +0.18. The harvesting figure e₃₁,f²/ε is up to 0.68 GPa, with the normal along c, where the film's relative permittivity is 14.1.", "In size, the largest longitudinal d is 12.0 pC/N, along c. The largest voltage coefficient g of a plate with electrodes on its faces, which is d over the free crystal's permittivity, both along its normal, is 95.8 mV m/N, along c. The largest shear coefficient of any cut is 11.8 pC/N in size, with the field along (x, y, z) = (0.00, 0.58, 0.82), and the shear in a plane that contains the field. The hydrostatic coefficient, which is the polarisation that an equal pressure on all sides gives, is 7.0 pC/N in size. For a field along the polar axis, in whichever sense gives the larger result, the least of the three principal strain coefficients is −3.3 pC/N."]}, "run_times": {"this_property": ["r²SCAN+rVV10 finite-difference Γ-point phonons with their ground state (20 atoms, 36 k-points): 14 s on one H100 GPU.", "r²SCAN DFPT permittivity and Born charges with their ground state (20 atoms, 36 k-points, further k-points of its own for the field's response): 2.6 min on 4 vCPUs (Intel Xeon Platinum 8488C).", "r²SCAN+rVV10 single point with Berry-phase polarisation, 7 runs (20 atoms, 36 k-points): 87 s to 4.7 min each on 4 vCPUs (Intel Xeon), summing to 23 min.", "Together these used 1.7 vCPU-hours and 14 s of an H100."]}}